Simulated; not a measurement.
{"formula": "CoBr3", "space_group": "C2/m", "property": "electric field gradients and quadrupole couplings", "method": {"name": "r²SCAN+U+rVV10 (U = 2.3 eV on Co)", "program": "dft", "known_error": "In our tests on 74 crystals, none a known magnet or with a U, 83 quadrupole couplings lay typically 10% from the measured ones, but small ones can be far off, and in four salts with nearly degenerate d orbitals Fe's Mössbauer splittings were mostly 1.6 to 3 times too large."}, "notes": ["The gradients are for atoms at rest. Vzz is the tensor's principal value of largest size. A coupling is the size of eQVzz/h, for the isotope's tabulated quadrupole moment Q (Stone, IAEA, INDC(NDS)-0833, 2021). A site's number counts its element's sites in the structure's order.", "The gradients are those of the magnetic state, whose order, uneven filling of the orbitals or slight distortion can give a site a gradient or an asymmetry that the structure's symmetry forbids. Where it makes a site's atoms differ, the largest is given. An NQR line leaves out the hyperfine field of that order, which would split it.", "The remaining notes are on the crystal's structure and ground state.", "r²SCAN+U+rVV10 can choose the wrong magnetic order, or give one to a crystal that really has none."], "caution": "Some of these results are doubtful; see the notes after them.", "structure": {"cell": {"a": 6.241, "b": 11.03, "c": 6.319, "beta": 110.23}, "sites": [["Co", "4g", 0, 0.1656, 0], ["Br", "4i", 0.2263, 0, 0.2527], ["Br", "8j", 0.2456, 0.1748, 0.7574]], "relaxed_in": "r²SCAN+U+rVV10 (U = 2.3 eV on Co)", "starting_structure": "a calculated one from the Open Quantum Materials Database"}, "values": {"sites": {"Co": {"Vzz_1e21_V_per_m2": 9.21, "asymmetry": 0.18, "isotope": "59Co", "quadrupole_coupling_size_MHz": 93.6, "highest_NQR_line_MHz": 20.0}, "Br1": {"Vzz_1e21_V_per_m2": -28.9, "asymmetry": 0.27, "Vzz_axis": "at 88° to its shortest bond (to Co)", "isotope": "79Br", "quadrupole_coupling_size_MHz": 216, "highest_NQR_line_MHz": 109}, "Br2": {"Vzz_1e21_V_per_m2": -30.2, "asymmetry": 0.43, "Vzz_axis": "at 87° to its shortest bond (to Co)", "isotope": "79Br", "quadrupole_coupling_size_MHz": 226, "highest_NQR_line_MHz": 116}}}, "ground_state": {"method": "r²SCAN+U+rVV10", "program": "dft", "energy_above_hull_meV_per_atom": 151, "magnetic_order": "ferromagnetic", "kind_of_order_is_decided_in_this_method": false}, "notes_on_the_results": {"notes": ["By Löwdin's projections, Br1's p orbital along the axis of Vzz holds 1.92 electrons, and the two across it 1.71 each on average; Br2's p orbital along the axis of Vzz holds 1.93 electrons, and the two across it 1.71 each on average. These counts move charge from anions to cations, so they compare only between sites with like neighbours, and to about 0.03 electron. In our tests such counts followed large changes of a gradient, but not always those of about 10%.", "At Co, a coarser mesh of k-points may change the gradient by up to a quarter, or by 0.04 × 10²¹ V/m² where it is small.", "The remaining notes are on the crystal's structure and ground state.", "The crystal's relaxation began in space group P-1 with 8 atoms in the primitive cell, and ended within 0.03 Å of the higher symmetry of space group C2/m.", "The magnetic order is undecided, since the lowest states are too close to rank with confidence.", "The electrons with a U may settle in several states, and this is the lowest that a search found in this cell.", "The crystal comes out as a metal with its U, which suits insulators: a U favours moments, and an order of charges or orbitals that would open a gap can be missed."]}, "run_times": {"this_property": ["r²SCAN+U+rVV10 single point with electric field gradients, 2 runs (8 atoms, spin-polarised): 2.1 min (990 k-points) and 3.5 min (13×13×13 k-mesh) on 16 vCPUs (Intel Xeon).", "r²SCAN+U+rVV10 single point (8 atoms, 504 k-points, spin-polarised): 80 s on 16 vCPUs (Intel Xeon).", "Together these used 1.9 vCPU-hours."]}}